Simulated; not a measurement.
{"film": "amorphous In–Ga–Zn oxide (In:Ga:Zn = 2:3:1)", "defect": "an oxygen vacancy", "method": "Plane-wave PAW DFT in VASP 6.6.1, with the potentials In_d, Ga_d_GW, Zn, O and H, at 450 eV, in a periodic amorphous cell of about 72 metal atoms, made self-consistent at the one k-point (¼, ¼, ¼). Each run begins with a rough one in PBEsol, which in a charged cell gives a BRMIX warning, as it starts from neutral atoms. Every run is a single point at a structure that r²SCAN relaxed in our DFT code, in a cell that a learned potential had quenched. A defect's structure is a minimum from a search about one site. It needn't be the lowest there, nor its charge the stable one. The cell has one defect for about 100 O, and a uniform background cancels any charge. Its O are matched to the perfect film's by the least movement, which also names any vacant site, and a distance from the defect is from the nearest of that site and its H. The O K edge is the absorption of X-rays by one O's 1s electron, in the dipole approximation, as the mean of three polarisations. The cell is made self-consistent, without spin, with a whole 1s electron or half of one taken from that O and from the cell, in the meta-GGA r²SCAN or LAK. With that density held, the empty levels are found at four special k-points. A line's energy is its level, plus the cost in total energy of the whole hole in the same functional, plus one constant for each method, which puts crystalline ZnO's highest peak at 537.6 eV, the median of seven published spectra, which span 1.1 eV. Lines are Gaussians, 1 eV wide at half height, and there are no vibrations or excitations of a second electron. Everything is for 528 to 548 eV. The edge is where the cross-section first reaches 0.25 Mb, the mean energy is weighted by it, and a peak is a maximum that stands out by 3% of the highest. An initial-state shift is the depth of r²SCAN's 1s level with no hole, less the mean in the perfect cell. For that, the levels of the half of the atoms that lie furthest from the defect are aligned with the perfect cell's. The O is the hydroxyl's, or at a vacancy the one within 4 Å whose level the vacancy changes most, up or down. It's compared with the O at the same site of the perfect film. A film's spectrum would be the mean over all its O. In, Ga and Zn count as bonded to O within 2.65, 2.35 and 2.5 Å, and to H within 2.45, 2.2 and 2.25, and H to O within 1.3.", "film's_making": "The film is modelled by 8 cubic, periodic and stoichiometric cells of 174 atoms, with no surface and no hydrogen of their own. A learned potential cooled each from a melt, at 10 K/ps from 1,900 to 700 K, at no pressure. r²SCAN relaxed the cells to zero pressure, though a cube keeps a shear stress of about 1 GPa, and aged them: it put a vacancy (neutral, and +2) or a proton at each O, or a hydride beside each metal atom, relaxed, undid that and relaxed again, and kept any form that was over 0.04 eV lower with no O–O or metal–metal bond. A wider search can still find lower ones. A sputtered or ALD film isn't made so, and its structure may differ.", "known_errors": "At three sites in r²SCAN with a whole hole, a 3×3×3 mesh in place of the four k-points changed the cross-section by 1% on average, and moved the edge and peaks by at most 0.1 eV, though a faint peak can come or go. No larger cell was tried, and no second code has repeated a spectrum.", "lab_check": "Six measured peaks of crystalline β-Ga₂O₃, In₂O₃ and Mg(OH)₂ were compared with our nearest ones. On the scale that we had fixed beforehand, from the highest peaks of ZnO and MgO, r²SCAN's with a whole hole were 1.0 eV off on average, or 30% of the peaks' spacing, which misses our bar of 15%. That matched different peaks of MgO, so after seeing the spectra we set the scale here on ZnO alone. On it the miss is 0.5 eV (15%) with a whole hole in either functional, which is no fresh test. Half a hole does as well on the oxides, but gives no separate first peak in the hydroxide. The heights weren't checked, and we found no measured spectrum of a film like these or of a defect.", "series": "O K edges: oxygen vacancies in amorphous In–Ga–Zn oxide (In:Ga:Zn = 2:3:1)", "cell": {"name": "cell 7, site 124", "atoms_with_no_defect": "In24 Ga36 Zn12 O102", "side_Å": 12.98, "film's_density_g/cm³": 5.81}, "charge": "0", "metals_about_the_vacant_site_in_the_perfect_film": "InGa2", "atoms_within_4_Å_of_the_defect_or_described_below,_by_their_numbers_in_this_cell,_xyz_in_Å": "the vacant site: 0.00 0.00 0.00; Ga 27: -0.37 1.55 0.17; In 19: 0.57 -0.61 1.47; O 131: 0.08 -0.30 -2.55; Ga 31: 0.18 -2.03 -1.91; O 83: -2.23 1.71 0.12; O 145: 0.20 2.43 -1.46; O 126: 1.70 -2.19 -0.85; O 148: -0.59 0.26 3.05; O 172: -0.48 -2.43 1.91; Ga 47: 1.11 1.33 -2.64; O 86: -1.26 -2.79 -1.19; O 144: 0.00 3.02 1.30; O 161: 2.69 0.63 -1.98; O 136: 2.62 1.09 1.88; O 168: -3.13 -1.40 0.26; Ga 24: 3.07 -1.10 -1.52; Zn 63: -3.67 0.43 0.32; O 111: 2.14 -1.47 2.69; Ga 53: -3.04 -2.16 -1.35", "about_this_form": ["The film doesn't go back once this defect is undone, so its changes include a lasting rearrangement."], "O": "atom 126", "is": "the most changed O within 4 Å", "neighbours_(and_how_many_O_each_metal_has)": "Ga at 1.87 Å (4 O), Ga at 1.88 Å (4 O), Ga at 1.92 Å (4 O)", "from_the_defect_Å": 2.9, "in_the_perfect_film": "Ga at 1.86 Å (4 O), Ga at 1.90 Å (4 O), Ga at 2.09 Å (5 O)", "moved_from_there_Å": 0.17, "initial-state_shift_in_r²SCAN_eV": 1.1, "of_which_the_change_from_the_perfect_film_eV": 0.56, "absorption_in_the_perfect_film": {"cross-section_in_Mb_at_every_0.5_eV_from_528_eV": {"r²SCAN, whole hole": "0.00 0.00 0.00 0.00 0.00 0.00 0.01 0.03 0.07 0.17 0.32 0.55 0.95 1.42 1.53 1.19 0.90 0.78 0.82 0.87 0.83 0.78 0.69 0.60 0.52 0.46 0.49 0.52 0.46 0.39 0.35 0.33 0.29 0.26 0.24 0.24 0.24 0.26 0.29 0.31 0.34", "r²SCAN, half a hole": "0.00 0.00 0.00 0.00 0.00 0.00 0.02 0.04 0.09 0.17 0.27 0.41 0.68 1.06 1.32 1.34 1.15 1.03 1.10 1.12 1.08 0.98 0.87 0.79 0.71 0.69 0.75 0.72 0.62 0.54 0.47 0.41 0.36 0.32 0.29 0.28 0.28 0.30 0.31 0.32 0.37", "LAK, whole hole": "0.00 0.00 0.00 0.00 0.00 0.00 0.01 0.03 0.08 0.17 0.33 0.57 0.96 1.41 1.50 1.16 0.87 0.76 0.79 0.82 0.79 0.75 0.66 0.57 0.50 0.45 0.46 0.49 0.44 0.38 0.35 0.33 0.30 0.27 0.24 0.24 0.24 0.25 0.28 0.31 0.34"}, "peaks_in_eV_(and_Mb)": {"r²SCAN, whole hole": "534.8 (1.56), 537.5 (0.87), 541.4 (0.52)", "r²SCAN, half a hole": "535.3 (1.36), 537.3 (1.12), 541.1 (0.75)", "LAK, whole hole": "534.8 (1.54), 537.4 (0.82), 541.4 (0.49)"}, "edge_eV": {"r²SCAN, whole hole": 532.8, "r²SCAN, half a hole": 532.93, "LAK, whole hole": 532.77}, "mean_energy_eV": {"r²SCAN, whole hole": 538.37, "r²SCAN, half a hole": 538.79, "LAK, whole hole": 538.36}}, "absorption_with_the_defect": {"cross-section_in_Mb_at_every_0.5_eV_from_528_eV": {"r²SCAN, whole hole": "0.00 0.00 0.00 0.00 0.00 0.00 0.00 0.00 0.02 0.07 0.16 0.33 0.67 1.08 1.39 1.52 1.42 1.11 0.89 0.98 1.03 0.84 0.67 0.55 0.47 0.47 0.44 0.37 0.36 0.39 0.39 0.37 0.33 0.31 0.29 0.27 0.26 0.25 0.27 0.29 0.30", "r²SCAN, half a hole": "0.00 0.00 0.00 0.00 0.00 0.00 0.00 0.01 0.04 0.08 0.17 0.32 0.53 0.73 0.96 1.26 1.41 1.24 1.18 1.41 1.46 1.24 1.00 0.77 0.68 0.66 0.56 0.50 0.52 0.53 0.51 0.45 0.41 0.38 0.35 0.32 0.30 0.30 0.30 0.32 0.34", "LAK, whole hole": "0.00 0.00 0.00 0.00 0.00 0.00 0.00 0.00 0.02 0.07 0.16 0.34 0.70 1.09 1.36 1.44 1.37 1.07 0.86 0.95 1.00 0.80 0.64 0.53 0.46 0.45 0.43 0.36 0.35 0.38 0.38 0.36 0.32 0.30 0.28 0.27 0.25 0.25 0.27 0.28 0.30"}, "peaks_in_eV_(and_Mb)": {"r²SCAN, whole hole": "535.5 (1.52), 537.8 (1.05)", "r²SCAN, half a hole": "535.9 (1.41), 537.8 (1.49)", "LAK, whole hole": "535.5 (1.44), 537.8 (1.02)"}, "edge_eV": {"r²SCAN, whole hole": 533.31, "r²SCAN, half a hole": 533.3, "LAK, whole hole": 533.3}, "mean_energy_eV": {"r²SCAN, whole hole": 538.52, "r²SCAN, half a hole": 538.98, "LAK, whole hole": 538.52}}, "change_from_the_perfect_film_eV": {"edge": {"r²SCAN, whole hole": 0.52, "r²SCAN, half a hole": 0.38, "LAK, whole hole": 0.54}, "mean energy": {"r²SCAN, whole hole": 0.15, "r²SCAN, half a hole": 0.2, "LAK, whole hole": 0.16}}, "run_times": ["r²SCAN ground state, with core levels and field gradients, in VASP, 2 runs (173 to 174 atoms): 630 to 748 s each on 16 vCPUs (AMD EPYC, Intel Xeon).", "r²SCAN single point with a core hole, and its absorption at that density, in VASP, 2 runs (173 to 174 atoms): 2,160 to 2,900 s each on 16 vCPUs (Intel Xeon).", "r²SCAN single point with half a core hole, and its absorption at that density, in VASP, 2 runs (173 to 174 atoms): 2,387 to 2,397 s each on 16 vCPUs (AMD EPYC, Intel Xeon).", "LAK single point with a core hole, and its absorption at that density, in VASP, 2 runs (173 to 174 atoms): 1,969 to 3,031 s each on 16 vCPUs (AMD EPYC, Intel Xeon).", "LAK ground state, with core levels and field gradients, in VASP, 2 runs (173 to 174 atoms): 1,134 to 1,278 s each on 16 vCPUs (AMD EPYC, Intel Xeon)."]}